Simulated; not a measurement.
{"series": "Si2H6* → SiH3SiH2* + H* on δ-Ni₂Si(100)", "what_changes": "the layer that covers the face", "about": "These values are gathered from the members' own records, and the series may have further members that aren't given here. A pair of members is compared in the methods that have both. The methods disagree on it if two put it in opposite orders, each by more than any stated margin, and it's otherwise too close to tell if one is within that margin. Signs are counted likewise. A percentage is null where the mean size is within the margin. Agreement between methods doesn't show that they're right.", "quantities": [{"quantity": "the top above the free molecule, in eV", "methods_and_checks": ["Plane-wave PAW DFT. rev-vdW-DF2 made the structures and vibrations, from starts that learned potentials proposed, and r²SCAN+rVV10, optB88-vdW and RPBE are single points on those structures. optB88-vdW is close kin to rev-vdW-DF2, so their agreement shows little. RPBE has no dispersion, so it binds large fragments too weakly, to the slab and to each other. A star marks what is adsorbed. Energies are electronic, with no zero-point energy unless they say so. PET-MAD ran with D3 dispersion. A covered cell keeps its whole layer, and no barrier to getting through that is counted. Against 15 barriers of small molecules on Ru, Rh, Ir and NiAl, derived from measurements (three are those of functionals that match molecular beams, one of them RPBE), the mean absolute error was 0.41 eV (46% of the mean size) in rev-vdW-DF2, 0.50 (55%) in r²SCAN+rVV10, 0.35 (39%) in optB88-vdW and 0.16 (18%) in RPBE. On average rev-vdW-DF2 put the 7 from the gas 0.56 eV (77%) too low, the 5 splittings on the surface 0.29 eV (31%) too low and the 3 recombinations 0.28 eV (22%) too high. In rev-vdW-DF2, 29 differences between them of over 0.2 eV (0.87 on average) were 58% off, and 86% had the right sign. So rev-vdW-DF2 missed our pass mark (0.2 eV and 25%, with differences under 50% off and 85% right in sign). RPBE met it. Trends between faces are barely tested. No measured case had a halogen, a precursor or a large ligand, or was on Mo or a silicide. That check is of clean faces. Among spectators only two values were checked, water's binding among O on Ru and CO's barrier to burning among O on Rh (with 0.44 of a layer, against the measured 0.5), and the mean absolute error was 0.18 eV (20% of the mean size) in rev-vdW-DF2, 0.33 (37%) in r²SCAN+rVV10, 0.18 (21%) in optB88-vdW and 0.27 (30%) in RPBE. These are too few for a pass."], "members": [{"member": "none", "rev-vdW-DF2": -2.98, "r²SCAN+rVV10": -3.44, "optB88-vdW": -2.67, "RPBE": -2.03}, {"member": "CH2CHCH2*, 3 in the cell, or 2.9 a nm²", "note": "Its own record lists doubts. ", "rev-vdW-DF2": -1.75, "r²SCAN+rVV10": -2.2, "optB88-vdW": -1.5, "RPBE": -0.53}, {"member": "PF3*, 3 in the cell, or 2.9 a nm²", "note": "Its own record lists doubts. ", "rev-vdW-DF2": -2.71, "r²SCAN+rVV10": -3.07, "optB88-vdW": -2.51, "RPBE": -1.43}, {"member": "CO*, 6 in the cell, or 5.7 a nm²", "note": "Its own record lists doubts.", "rev-vdW-DF2": -1.37, "r²SCAN+rVV10": -1.62, "optB88-vdW": -1.25, "RPBE": 0.07}, {"member": "Cl*, 6 in the cell, or 5.7 a nm²", "note": "Its own record lists doubts.", "rev-vdW-DF2": -1.08, "r²SCAN+rVV10": -1.48, "optB88-vdW": -0.79, "RPBE": 0.33}, {"member": "Si*, 14 in the cell, or 13.4 a nm²", "note": "Its own record lists doubts.", "rev-vdW-DF2": 0.04, "r²SCAN+rVV10": -0.13, "optB88-vdW": 0.1, "RPBE": 0.87}], "agreement": {"margin": 0.05, "all methods but RPBE": {"on_each_member's_sign": {"agree": 5, "disagree": 1}, "on_each_pair's_order": {"agree": 15, "disagree": 0}}, "all methods": {"on_each_member's_sign": {"agree": 3, "disagree": 3}, "on_each_pair's_order": {"agree": 15, "disagree": 0}}, "r²SCAN+rVV10 against rev-vdW-DF2": {"on_each_member's_sign": {"agree": 5, "disagree": 0, "too_close_to_tell": 1}, "on_each_pair's_order": {"agree": 15, "disagree": 0}, "mean_difference": -0.348, "mean_absolute_difference_as_percent_of_the_mean_size": 21.0, "mean_absolute_difference_in_changes_between_members_as_percent_of_their_mean_size": 10.3}, "optB88-vdW against rev-vdW-DF2": {"on_each_member's_sign": {"agree": 5, "disagree": 0, "too_close_to_tell": 1}, "on_each_pair's_order": {"agree": 15, "disagree": 0}, "mean_difference": 0.205, "mean_absolute_difference_as_percent_of_the_mean_size": 12.4, "mean_absolute_difference_in_changes_between_members_as_percent_of_their_mean_size": 8.9}, "RPBE against rev-vdW-DF2": {"on_each_member's_sign": {"agree": 3, "disagree": 2, "too_close_to_tell": 1}, "on_each_pair's_order": {"agree": 15, "disagree": 0}, "mean_difference": 1.19, "mean_absolute_difference_as_percent_of_the_mean_size": 71.8, "mean_absolute_difference_in_changes_between_members_as_percent_of_their_mean_size": 22.0}}}]}